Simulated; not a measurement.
{"formula": "SrNbO3", "space_group": "Pnma", "property": "Seebeck coefficient against doping and temperature", "of": {"carriers": "holes"}, "method": {"name": "Boltzmann equation at a constant relaxation time, on r²SCAN's bands with spin–orbit coupling", "program": "The DFT code and BoltzTraP2 26.3.1", "known_error": "In our tests on six undoped semimetals at 300 K, it had the wrong sign in four, and missed the measured coefficients by 9 to 177 μV/K. In later tests with the DFT code on ScAs and WSi₂, whose bands overlap by over 1 eV, it had the right signs, and missed their small coefficients by up to 7 μV/K. Our only test on a doped crystal whose bands overlap by over 0.1 eV in r²SCAN was Cu₃SbSe₄, which is really a semiconductor, and there it missed measured coefficients by up to 340 μV/K."}, "notes": ["Each mass is that of one parabolic band with as many holes and the same conductivity or Seebeck coefficient. Those are of the holes alone, and count the undoped crystal's own among them. The Seebeck mass is null where no such band was found.", "The values without an axis are for grains of all orientations side by side.", "While one sign of carrier conducts, the coefficient depends on how the relaxation time changes with energy, and not on its length. The second set of values has scattering in proportion to the density of states, which in doped crystals missed measurements by more, nearly always falling short, and sometimes had the wrong sign. Among undoped semimetals it had the measured sign in CoSi, NbP, NbAs, TaAs and ScAs, but on r²SCAN's bands not in Fe₂VAl.", "Doping only moves the Fermi level in the static crystal's bands, which is crude at 10²¹ per cm³. Phonon drag and polarons are left out, and whether the crystal can be so doped or so heated isn't calculated."], "caution": "Some of these results are doubtful; see the notes after them.", "values": {"seebeck_coefficient_microvolt_per_K": null}, "structure": {"cell": {"a": 5.687, "b": 8.08, "c": 5.692}, "sites": [["Sr", "4c", 0.0119, 0.25, 0.5001], ["Nb", "4a", 0, 0, 0], ["O", "4c", 0.4965, 0.25, 0.4687], ["O", "8d", 0.224, 0.5158, 0.276]], "relaxed_in": "r²SCAN", "starting_structure": "a measured one from the Crystallography Open Database"}, "ground_state": {"method": "r²SCAN", "program": "dft", "energy_above_hull_meV_per_atom": 0, "magnetic_order": "none"}, "notes_on_the_results": {"notes": ["The interpolation misses further points by about 23 meV, which is more than our check allows. So the figures are only a guide, and aren't counted as this crystal's values.", "The undoped crystal's own electrons and holes change the coefficient by 10 μV/K or more up to 10²¹ per cm³ at 300 K, up to 10²¹ at 600 K and up to 10²¹ at 900 K, and the second set's often at heavier doping and lower temperature too. Those values, of which some even have their sign reversed, hang on the overlap, and on giving electrons and holes the same relaxation time. r²SCAN can close a real gap.", "The bands have an overlap of 1.79 eV, against an overlap of 1.85 eV without spin–orbit coupling. A narrow gap or an overlap can change much with the method, and these results with it.", "Within 0.3 eV of their top, the valence bands have maxima at the zone-boundary point k = (0.5, 0.5, 0) (one valley, shared by 2 bands) and at the zone-boundary point k = (0, 0.5, 0.5) (one valley, shared by 2 bands, 0.03 eV lower). Here k is in the reciprocal axes of the conventional cell. Valleys with a barrier of under 15 meV between them count as one.", "BoltzTraP2 interpolated the bands from 729 k-points that symmetry leaves distinct, and misses further points in and around the overlap by about 23 meV.", "If the real crystal has a gap, even HSE06 may leave it too narrow or closed, since the structure was relaxed without one, which can move the bonds that set it.", "The undoped values hang on the overlap, and the coefficient above all on the assumption that electrons and holes have the same relaxation time. At 900 K the two sets disagree even in its sign, so the bands alone don't settle it.", "The highest power factor is sought among the dopings of 10¹⁷ to 10²¹ per cm³ that give the coefficient the carriers' own sign, and leave the Fermi level within 0.5 eV of the overlap. At 600 K it is still rising at one of those limits. At 300 and 900 K there is no such doping. At 600 K its coefficient is under 100 μV/K in size, so the carriers' own conduction of heat would leave a poor thermoelectric."]}, "run_times": {"this_property": ["r²SCAN+SOC single point with band energies, 6 runs (20 atoms, 200 k-points): from 31 s (bands at 36 k-points) to 2.9 min (bands at 126 k-points) on 16 vCPUs, summing to 8.5 min.", "BoltzTraP2, band interpolation and Boltzmann transport (20 atoms, 12 bands, 729 irreducible k-points): 19 s on 4 vCPUs (AMD EPYC).", "BoltzTraP2, band interpolation and search for valleys (20 atoms, 12 bands, 729 irreducible k-points): 14 s on 4 vCPUs (AMD EPYC).", "Together these used 2.3 vCPU-hours."]}}